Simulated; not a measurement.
{"material": "amorphous La₅₃Zr₄₀Ta₇ oxide", "nominal_atomic_percent": {"La": 19.13, "O": 63.9, "Ta": 2.53, "Zr": 14.44}, "how_its_cells_were_made": "The learned potential PET-MAD-S 1.6 cooled 6 melts of about 102 atoms (starting temperature 4000 to 4400 K) at 88 to 280 K/ps, with its pressure corrected to DFT's, to 45% of their starting temperature, and then to 300 K in a few ps. VASP, in r²SCAN+rVV10 without spin, then relaxed each glass's atoms and volume at 0 K. Springs kept the hot anions from pairing. So fast a quench leaves more disorder than a real glass has, and the composition may really crystallise or unmix.", "cell": "Number 4 of 6. One cell's values scatter about the glass's.", "atoms_in_the_cell": {"La": 20, "O": 65, "Ta": 2, "Zr": 15}, "structure": {"method": "A learned potential's quench, last relaxed in r²SCAN+rVV10 by our DFT code.", "cubic_cell_side_angstrom": 11.491, "positions_angstrom": {"La": [[3.71, 1.34, 1.56], [5.79, 4.2, 10.89], [7.7, 1.33, 10.79], [4.49, 4.71, 5.61], [10.52, 7.24, 2.22], [3.34, 2.2, 8.86], [2.6, 9.94, 7.17], [9.22, 4.03, 1.14], [1.79, 9.91, 10.58], [7.91, 7.46, 10.63], [7.03, 2.66, 7.57], [6.56, 6.36, 2.39], [9.62, 4.94, 5.06], [1.08, 10.7, 3.06], [4.91, 0.75, 5.39], [3.79, 6.89, 9.99], [10.38, 3.07, 8.91], [9.58, 1.33, 5.18], [10.92, 7.88, 7.35], [5.15, 10.59, 9.71]], "O": [[6.84, 8.76, 8.69], [6.19, 4.49, 3.81], [9.02, 10.39, 3.78], [2.48, 4.54, 2.03], [8.88, 5.71, 2.91], [4.52, 7.81, 3.06], [1.48, 8.35, 5.79], [2.71, 0.82, 6.62], [4.27, 9.95, 5.62], [0.5, 9.8, 8.27], [7.08, 9.52, 5.94], [1.49, 3.27, 7.41], [6.35, 8.66, 1.01], [3.21, 8.43, 0.62], [9.28, 3.29, 6.72], [11.25, 11.42, 10.33], [9.88, 2.04, 11.27], [7.49, 8.15, 3.7], [0.18, 3.52, 1.24], [7.17, 1.66, 5.16], [5.93, 10.27, 3.25], [0.26, 4.81, 9.66], [8.94, 2.89, 3.45], [1.68, 6.25, 0.22], [0.12, 5.42, 3.64], [8.99, 8.66, 1.14], [2.94, 4.68, 9.64], [9.6, 10.0, 6.78], [3.39, 5.82, 7.32], [3.64, 3.08, 0.01], [11.36, 8.64, 11.4], [3.3, 10.73, 2.85], [4.53, 5.96, 0.81], [5.65, 2.02, 9.73], [7.39, 5.58, 0.4], [1.88, 0.03, 0.59], [0.52, 0.38, 5.0], [8.98, 10.16, 9.67], [10.12, 6.03, 0.32], [10.56, 7.75, 4.68], [10.87, 11.22, 1.51], [0.41, 5.88, 6.33], [1.29, 7.14, 8.89], [6.99, 2.79, 1.2], [6.09, 11.49, 7.72], [8.12, 3.41, 9.7], [1.32, 7.82, 2.94], [6.66, 4.9, 6.88], [3.12, 11.46, 9.24], [2.78, 6.03, 4.23], [5.49, 7.11, 5.88], [9.85, 7.17, 9.28], [3.67, 8.93, 9.08], [1.32, 1.64, 2.44], [8.19, 11.13, 0.81], [4.76, 2.71, 6.83], [8.58, 7.12, 6.49], [11.31, 1.25, 7.38], [6.08, 6.27, 9.37], [11.38, 2.97, 4.87], [1.22, 2.39, 10.48], [8.71, 0.75, 8.16], [4.9, 11.09, 0.46], [5.08, 1.81, 3.36], [2.47, 2.86, 4.71]], "Ta": [[1.18, 6.87, 4.67], [1.3, 1.92, 5.95]], "Zr": [[7.69, 10.32, 7.75], [6.76, 6.77, 7.37], [2.98, 6.59, 1.94], [0.26, 1.42, 0.52], [11.43, 6.71, 10.46], [9.95, 10.2, 0.05], [1.9, 4.13, 11.41], [5.51, 8.76, 4.72], [4.52, 9.53, 1.72], [1.67, 5.26, 7.97], [7.65, 9.86, 2.25], [6.87, 2.72, 3.32], [8.85, 8.85, 5.06], [10.57, 11.2, 8.43], [1.12, 3.56, 3.2]]}}, "density": {"method": "The volume that VASP's r²SCAN+rVV10 gave after the learned potential's quench.", "known_error": "It was 4% from the measured density (root mean square) in 45 oxide glasses and dense films.", "g_per_cm3": 6.07}, "thermal_conductivity": {"method": "Calculated by the harmonic theory of Allen and Feldman, in r²SCAN+rVV10 without spin, by our plane-wave PAW DFT code. That relaxed the cell's atoms again at its volume, to 0.003 eV/Å, and found its force constants by perturbation theory, at 500 eV and Γ. They were interpolated to 4×4×4 wavevectors, with the long-ranged forces of the Born charges. A mode's diffusivity sums its couplings to the others by the heat flux, and we gave that sum's delta function a Gaussian's standard deviation of 0.92 meV, which is four spacings of the lower half of the modes. The modes have Bose–Einstein statistics, and the structure is frozen at every temperature. Anharmonicity, the long free paths of sound waves, any electrons' heat and a film's interfaces are left out.", "known_error": "It usually reads low, and it failed its check on films. For about 55 bulk oxide glasses at room temperature, it gave a median 0.8 of the measured value, and 0.65 to 1.1 for eight in ten. About a quarter of those were measured as diffusivities, which we multiplied by our own heat capacities. For 19 oxide and nitride films the median was 0.8 too, but that range was 0.5 to 1.6, and it predicted the changes between one laboratory's films no better than assuming none. In–Zn and In–Ga–Zn oxides read 0.45 to 0.75, and no oxide of Hf or Zr could be checked. Other temperatures are nearly unchecked, and the cold values can be much lower still, as Si₃N₄'s was at 100 K.", "at_300_k_w_per_m_k": 0.805, "along_x_y_and_z_at_300_k_w_per_m_k": [0.784, 0.812, 0.819], "by_temperature_w_per_m_k": {"100 K": 0.432, "150 K": 0.584, "200 K": 0.688, "250 K": 0.758, "300 K": 0.805, "400 K": 0.861, "500 K": 0.891, "600 K": 0.909}}, "dielectric_response": {"method": "Perturbation theory in r²SCAN+rVV10 by our DFT code, on a shifted 2×2×2 mesh, with the ions' part from the harmonic modes at Γ. One soft mode can dominate that part in a cell.", "known_error": "These weren't themselves checked against measurements. In 356 oxide cells both constants were a median 2% above those of a method in VASP, whose static constant erred by about 25% against measured oxides. That one was 1.6 to 1.8 times too high for five of nine films with much La or Zr, and only 0.4 to 0.6 of the four highest measured constants, those of Nb₂O₅, SrTa₂O₆, LaLuO₃ and a bismuth borate.", "electronic_dielectric_constant": 4.4, "static_dielectric_constant": 27.9, "mean_born_charges_e": {"La": 4.21, "O": -2.62, "Ta": 6.04, "Zr": 4.93}}, "notes_on_the_results": {"remarks": ["1 of the 6 melts showed Bragg peaks at first, and ended amorphous only when cooled again, faster."]}, "run_times": ["r²SCAN+rVV10 relaxation, perturbation theory with a field and Allen–Feldman sums in our DFT code (102 atoms): 797 s on 16 vCPUs (AMD EPYC)."]}